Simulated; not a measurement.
{"material": "amorphous La₀.₉Tm₀.₁O₁.₅ on 4H-SiC", "family": "amorphous insulators on GaN and silicon carbide", "design": {"channel": "4H-SiC", "host": "La", "guest": "Tm", "share": 0.1, "nitrogen": 0}, "what": "one periodic stack of partly crystallised La₀.₉Tm₀.₁O₁.₅ and 4H-SiC(0001), with two interfaces", "formula": "La31Tm3C120H24O63Si120", "method": "Quenched from the melt with the learned potential PET-MAD, and partly relaxed in r²SCAN (our DFT code) with the channel's inner planes held. The barriers use this stack's line-up, HSE06 edges for the channel, and dielectric-dependent PBE0 edges for the vibrating glass. The channel is two mirrored halves, whose backs are capped with hydrogen and face each other across a gap.", "check_against_measurements": {"summary": "Barriers for holes were compared with 18 photoemission values from three groups, mostly of simple oxides on GaN. A change of insulator within one group's values was 0.63 eV off, against 1.03 eV for predicting no change, but among the metal oxides alone it was hardly better than predicting no change. Barriers for electrons failed the same check (1.6 eV off, no better than no change), and oxynitrides, the interface's own dipole and the other properties are unchecked.", "properties": {"barrier for holes": {"bar": "missed, with an error in a change of 0.63 eV, where 0.5 was allowed and predicting no change gives 1.03", "least_change_taken_as_resolved": "0.65 eV"}}, "failed": {"barrier for electrons": "an error in a change of 1.63 eV, against a bar of 0.50 and 1.60 for predicting no change"}}, "known_limit": "Against 12 measured cases on GaN and SiC, ten of this method's conduction edges were within about 0.8 eV, as often high as low. MgO's was about 3 eV too low, and that of an oxide of Al and Ti 1.5 eV too high. So a change in the barrier for electrons between insulators was no better than predicting none. Where our DFT code holds a lanthanide's 4f shell in the core, it uses pslibrary's PAW files with an added f projector. That projector was set by agreement with VASP, so a repeat in VASP isn't wholly independent.", "caveats": ["The learned potential treated Tm as Lu. DFT has Tm with its 4f shell in the core, so the edges leave out any 4f levels.", "By our own rule, a cell is partly crystallised if its cations' strongest Bragg peak is over half a perfect crystal's. Glassy ones have 0.15 to 0.4 of it, and some lie between.", "The hybrid's gaps of these glasses can miss those of real films by about 2 eV either way. Silica's is 9.9 eV against a measured 8.9 (Afanas'ev and Stesmans, 2000), and MgO's barriers on GaN are 2.3 eV for holes and 0.1 for electrons, against a measured 1.2 and 2.8 (Supardan and colleagues, 2019)."], "caution": "Some of these results are doubtful; see the notes after them.", "quench_ps": 13.8, "partly_crystallised": true, "strongest_bragg_peak_of_the_cations": 0.598, "barriers_ev": {"electrons": -0.28, "holes": 2.225}, "r2scan_gap_at_one_k_point_ev": 0.991, "largest_force_left_ev_angstrom": 0.04, "structure_from_learned_potential": {"lattice_angstrom": [[9.228, 5.328, 0.0], [-9.228, 5.328, 0.0], [0.0, 0.0, 46.129]], "sites_fractional": [["Si", 0.0015, 0.5043, 0.595], ["Si", 0.1712, 0.8387, 0.5924], ["Si", 0.9991, 0.0016, 0.5906], ["Si", 0.1652, 0.3376, 0.5945], ["Si", 0.3349, 0.6735, 0.5956], ["Si", 0.3263, 0.1644, 0.5933], ["Si", 0.4988, 0.5001, 0.5964], ["Si", 0.6659, 0.8364, 0.596], ["Si", 0.5001, 0.0083, 0.5929], ["Si", 0.6645, 0.3348, 0.5944], ["Si", 0.8355, 0.6698, 0.5953], ["Si", 0.8343, 0.1712, 0.5951], ["C", 0.1678, 0.669, 0.5803], ["C", 0.3335, 0.0042, 0.5786], ["C", 0.1641, 0.1707, 0.5795], ["C", 0.3344, 0.5041, 0.5817], ["C", 0.5013, 0.8382, 0.581], ["C", 0.4967, 0.3338, 0.5809], ["C", 0.6662, 0.6684, 0.582], ["C", 0.8309, 0.002, 0.5808], ["C", 0.6696, 0.1715, 0.58], ["C", 0.8333, 0.5026, 0.581], ["C", 0.0003, 0.8349, 0.5799], ["C", 0.9996, 0.3366, 0.5806], ["Si", 0.167, 0.6665, 0.5397], ["Si", 0.3337, 0.0008, 0.5388], ["Si", 0.1661, 0.1674, 0.539], ["Si", 0.3337, 0.5009, 0.5403], ["Si", 0.5001, 0.8337, 0.54], ["Si", 0.4995, 0.3337, 0.54], ["Si", 0.6661, 0.6665, 0.5405], ["Si", 0.8326, 0.0002, 0.5396], ["Si", 0.6676, 0.1678, 0.5396], ["Si", 0.8333, 0.5004, 0.5401], ["Si", 0.9997, 0.8332, 0.5391], ["Si", 0.9997, 0.334, 0.5399], ["C", 0.1667, 0.5, 0.526], ["C", 0.3333, 0.8333, 0.526], ["C", 0.1667, 1.0, 0.526], ["C", 0.3333, 0.3333, 0.526], ["C", 0.5, 0.6667, 0.526], ["C", 0.5, 0.1667, 0.526], ["C", 0.6667, 0.5, 0.526], ["C", 0.8333, 0.8333, 0.526], ["C", 0.6667, 1.0, 0.526], ["C", 0.8333, 0.3333, 0.526], ["C", 0.0, 0.6667, 0.526], ["C", 0.0, 0.1667, 0.526], ["Si", 0.1667, 0.5, 0.4849], ["Si", 0.3333, 0.8333, 0.4849], ["Si", 0.1667, 1.0, 0.4849], ["Si", 0.3333, 0.3333, 0.4849], ["Si", 0.5, 0.6667, 0.4849], ["Si", 0.5, 0.1667, 0.4849], ["Si", 0.6667, 0.5, 0.4849], ["Si", 0.8333, 0.8333, 0.4849], ["Si", 0.6667, 1.0, 0.4849], ["Si", 0.8333, 0.3333, 0.4849], ["Si", 0.0, 0.6667, 0.4849], ["Si", 0.0, 0.1667, 0.4849], ["C", 0.1667, 0.6667, 0.4712], ["C", 0.3333, 0.0, 0.4712], ["C", 0.1667, 0.1667, 0.4712], ["C", 0.3333, 0.5, 0.4712], ["C", 0.5, 0.8333, 0.4712], ["C", 0.5, 0.3333, 0.4712], ["C", 0.6667, 0.6667, 0.4712], ["C", 0.8333, 0.0, 0.4712], ["C", 0.6667, 0.1667, 0.4712], ["C", 0.8333, 0.5, 0.4712], ["C", 0.0, 0.8333, 0.4712], ["C", 0.0, 0.3333, 0.4712], ["Si", 0.1667, 0.6667, 0.4303], ["Si", 0.3333, 0.0, 0.4303], ["Si", 0.1667, 0.1667, 0.4303], ["Si", 0.3333, 0.5, 0.4303], ["Si", 0.5, 0.8333, 0.4303], ["Si", 0.5, 0.3333, 0.4303], ["Si", 0.6667, 0.6667, 0.4303], ["Si", 0.8333, 0.0, 0.4303], ["Si", 0.6667, 0.1667, 0.4303], ["Si", 0.8333, 0.5, 0.4303], ["Si", 0.0, 0.8333, 0.4303], ["Si", 0.0, 0.3333, 0.4303], ["C", 1.0, 0.5, 0.4168], ["C", 0.1667, 0.8333, 0.4168], ["C", 0.0, 0.0, 0.4168], ["C", 0.1667, 0.3333, 0.4168], ["C", 0.3333, 0.6667, 0.4168], ["C", 0.3333, 0.1667, 0.4168], ["C", 0.5, 0.5, 0.4168], ["C", 0.6667, 0.8333, 0.4168], ["C", 0.5, 1.0, 0.4168], ["C", 0.6667, 0.3333, 0.4168], ["C", 0.8333, 0.6667, 0.4168], ["C", 0.8333, 0.1667, 0.4168], ["Si", 1.0, 0.5, 0.3757], ["Si", 0.1667, 0.8333, 0.3757], ["Si", 0.0, 0.0, 0.3757], ["Si", 0.1667, 0.3333, 0.3757], ["Si", 0.3333, 0.6667, 0.3757], ["Si", 0.3333, 0.1667, 0.3757], ["Si", 0.5, 0.5, 0.3757], ["Si", 0.6667, 0.8333, 0.3757], ["Si", 0.5, 1.0, 0.3757], ["Si", 0.6667, 0.3333, 0.3757], ["Si", 0.8333, 0.6667, 0.3757], ["Si", 0.8333, 0.1667, 0.3757], ["C", 0.1667, 0.6667, 0.3621], ["C", 0.3333, 0.0, 0.3621], ["C", 0.1667, 0.1667, 0.3621], ["C", 0.3333, 0.5, 0.3621], ["C", 0.5, 0.8333, 0.3621], ["C", 0.5, 0.3333, 0.3621], ["C", 0.6667, 0.6667, 0.3621], ["C", 0.8333, 0.0, 0.3621], ["C", 0.6667, 0.1667, 0.3621], ["C", 0.8333, 0.5, 0.3621], ["C", 0.0, 0.8333, 0.3621], ["C", 0.0, 0.3333, 0.3621], ["H", 0.1667, 0.6667, 0.3389], ["H", 0.3333, 0.0, 0.3389], ["H", 0.1667, 0.1667, 0.3389], ["H", 0.3333, 0.5, 0.3389], ["H", 0.5, 0.8333, 0.3389], ["H", 0.5, 0.3333, 0.3389], ["H", 0.6667, 0.6667, 0.3389], ["H", 0.8333, 0.0, 0.3389], ["H", 0.6667, 0.1667, 0.3389], ["H", 0.8333, 0.5, 0.3389], ["H", 0.0, 0.8333, 0.3389], ["H", 0.0, 0.3333, 0.3389], ["Si", 0.9928, 0.4931, 0.0003], ["Si", 0.1691, 0.8265, 0.0001], ["Si", 0.0007, 0.9963, 0.999], ["Si", 0.1707, 0.3362, 0.9977], ["Si", 0.3409, 0.6738, 0.9986], ["Si", 0.3279, 0.1587, 0.9998], ["Si", 0.5043, 0.5084, 1.0], ["Si", 0.6674, 0.8394, 0.9996], ["Si", 0.5062, 0.0086, 0.9989], ["Si", 0.6615, 0.3369, 0.9996], ["Si", 0.84, 0.6673, 0.0003], ["Si", 0.8381, 0.168, 0.0006], ["C", 0.1664, 0.6601, 0.013], ["C", 0.3348, 0.9973, 0.0134], ["C", 0.1652, 0.1666, 0.0125], ["C", 0.3354, 0.5038, 0.0124], ["C", 0.5025, 0.8392, 0.0134], ["C", 0.4945, 0.3334, 0.0129], ["C", 0.6722, 0.6724, 0.0131], ["C", 0.8359, 0.0003, 0.0133], ["C", 0.6711, 0.173, 0.0131], ["C", 0.8307, 0.4984, 0.0141], ["C", 0.005, 0.8338, 0.0136], ["C", 0.004, 0.3334, 0.0134], ["Si", 0.1667, 0.6652, 0.0543], ["Si", 0.3336, 0.9994, 0.0544], ["Si", 0.1662, 0.1669, 0.054], ["Si", 0.3332, 0.5005, 0.054], ["Si", 0.5002, 0.8344, 0.0543], ["Si", 0.4988, 0.3333, 0.0543], ["Si", 0.6677, 0.6679, 0.0543], ["Si", 0.8338, 0.9998, 0.0544], ["Si", 0.6674, 0.1679, 0.0543], ["Si", 0.8327, 0.4995, 0.0548], ["Si", 0.001, 0.8337, 0.0545], ["Si", 0.0012, 0.3334, 0.0544], ["C", 0.1667, 0.5, 0.0681], ["C", 0.3333, 0.8333, 0.0681], ["C", 0.1667, 1.0, 0.0681], ["C", 0.3333, 0.3333, 0.0681], ["C", 0.5, 0.6667, 0.0681], ["C", 0.5, 0.1667, 0.0681], ["C", 0.6667, 0.5, 0.0681], ["C", 0.8333, 0.8333, 0.0681], ["C", 0.6667, 1.0, 0.0681], ["C", 0.8333, 0.3333, 0.0681], ["C", 0.0, 0.6667, 0.0681], ["C", 0.0, 0.1667, 0.0681], ["Si", 0.1667, 0.5, 0.1092], ["Si", 0.3333, 0.8333, 0.1092], ["Si", 0.1667, 1.0, 0.1092], ["Si", 0.3333, 0.3333, 0.1092], ["Si", 0.5, 0.6667, 0.1092], ["Si", 0.5, 0.1667, 0.1092], ["Si", 0.6667, 0.5, 0.1092], ["Si", 0.8333, 0.8333, 0.1092], ["Si", 0.6667, 1.0, 0.1092], ["Si", 0.8333, 0.3333, 0.1092], ["Si", 0.0, 0.6667, 0.1092], ["Si", 0.0, 0.1667, 0.1092], ["C", 0.1667, 0.6667, 0.1228], ["C", 0.3333, 0.0, 0.1228], ["C", 0.1667, 0.1667, 0.1228], ["C", 0.3333, 0.5, 0.1228], ["C", 0.5, 0.8333, 0.1228], ["C", 0.5, 0.3333, 0.1228], ["C", 0.6667, 0.6667, 0.1228], ["C", 0.8333, 0.0, 0.1228], ["C", 0.6667, 0.1667, 0.1228], ["C", 0.8333, 0.5, 0.1228], ["C", 0.0, 0.8333, 0.1228], ["C", 0.0, 0.3333, 0.1228], ["Si", 0.1667, 0.6667, 0.1638], ["Si", 0.3333, 0.0, 0.1638], ["Si", 0.1667, 0.1667, 0.1638], ["Si", 0.3333, 0.5, 0.1638], ["Si", 0.5, 0.8333, 0.1638], ["Si", 0.5, 0.3333, 0.1638], ["Si", 0.6667, 0.6667, 0.1638], ["Si", 0.8333, 0.0, 0.1638], ["Si", 0.6667, 0.1667, 0.1638], ["Si", 0.8333, 0.5, 0.1638], ["Si", 0.0, 0.8333, 0.1638], ["Si", 0.0, 0.3333, 0.1638], ["C", 1.0, 0.5, 0.1773], ["C", 0.1667, 0.8333, 0.1773], ["C", 0.0, 0.0, 0.1773], ["C", 0.1667, 0.3333, 0.1773], ["C", 0.3333, 0.6667, 0.1773], ["C", 0.3333, 0.1667, 0.1773], ["C", 0.5, 0.5, 0.1773], ["C", 0.6667, 0.8333, 0.1773], ["C", 0.5, 1.0, 0.1773], ["C", 0.6667, 0.3333, 0.1773], ["C", 0.8333, 0.6667, 0.1773], ["C", 0.8333, 0.1667, 0.1773], ["Si", 1.0, 0.5, 0.2183], ["Si", 0.1667, 0.8333, 0.2183], ["Si", 0.0, 0.0, 0.2183], ["Si", 0.1667, 0.3333, 0.2183], ["Si", 0.3333, 0.6667, 0.2183], ["Si", 0.3333, 0.1667, 0.2183], ["Si", 0.5, 0.5, 0.2183], ["Si", 0.6667, 0.8333, 0.2183], ["Si", 0.5, 1.0, 0.2183], ["Si", 0.6667, 0.3333, 0.2183], ["Si", 0.8333, 0.6667, 0.2183], ["Si", 0.8333, 0.1667, 0.2183], ["C", 0.1667, 0.6667, 0.232], ["C", 0.3333, 0.0, 0.232], ["C", 0.1667, 0.1667, 0.232], ["C", 0.3333, 0.5, 0.232], ["C", 0.5, 0.8333, 0.232], ["C", 0.5, 0.3333, 0.232], ["C", 0.6667, 0.6667, 0.232], ["C", 0.8333, 0.0, 0.232], ["C", 0.6667, 0.1667, 0.232], ["C", 0.8333, 0.5, 0.232], ["C", 0.0, 0.8333, 0.232], ["C", 0.0, 0.3333, 0.232], ["H", 0.1667, 0.6667, 0.2552], ["H", 0.3333, 0.0, 0.2552], ["H", 0.1667, 0.1667, 0.2552], ["H", 0.3333, 0.5, 0.2552], ["H", 0.5, 0.8333, 0.2552], ["H", 0.5, 0.3333, 0.2552], ["H", 0.6667, 0.6667, 0.2552], ["H", 0.8333, 0.0, 0.2552], ["H", 0.6667, 0.1667, 0.2552], ["H", 0.8333, 0.5, 0.2552], ["H", 0.0, 0.8333, 0.2552], ["H", 0.0, 0.3333, 0.2552], ["La", 0.8943, 0.6587, 0.872], ["La", 0.8269, 0.3494, 0.6644], ["O", 0.6766, 0.4933, 0.79], ["O", 0.6972, 0.6764, 0.7312], ["O", 0.6699, 0.8428, 0.6314], ["La", 0.9067, 0.9024, 0.7356], ["O", 0.7537, 0.9881, 0.8188], ["O", 0.9919, 0.3506, 0.9073], ["O", 0.5894, 0.127, 0.6995], ["Tm", 0.5214, 0.8896, 0.9324], ["La", 0.4736, 0.5565, 0.8674], ["La", 0.2235, 0.3069, 0.7362], ["O", 0.5154, 0.529, 0.9645], ["O", 0.0199, 0.3347, 0.8106], ["O", 0.9161, 0.8797, 0.8999], ["La", 0.6888, 0.6798, 0.6665], ["O", 0.9284, 0.8861, 0.6831], ["La", 0.2338, 0.514, 0.6681], ["O", 0.1804, 0.1236, 0.8036], ["O", 0.6295, 0.1949, 0.7739], ["O", 0.8533, 0.6647, 0.9652], ["O", 0.3397, 0.6847, 0.6308], ["O", 0.0805, 0.623, 0.7887], ["La", 0.4521, 0.2844, 0.6621], ["O", 0.6135, 0.5154, 0.9024], ["La", 0.731, 0.7174, 0.9359], ["O", 0.0978, 0.6975, 0.8996], ["O", 0.1, 0.8415, 0.8475], ["O", 0.3601, 0.8198, 0.7596], ["O", 0.0059, 0.5081, 0.6302], ["O", 0.6431, 0.342, 0.9641], ["La", 0.441, 0.2673, 0.7983], ["O", 0.9974, 0.9848, 0.9633], ["La", 0.851, 0.4179, 0.7988], ["O", 0.9199, 0.2106, 0.6909], ["La", 0.1331, 0.8722, 0.7966], ["O", 0.6705, 0.4591, 0.6855], ["O", 0.0324, 0.5508, 0.6867], ["O", 0.7146, 0.7052, 0.8485], ["Tm", 0.0169, 0.3634, 0.8606], ["O", 0.8673, 0.4308, 0.7438], ["La", 0.7872, 0.1741, 0.734], ["O", 0.3585, 0.6926, 0.9628], ["O", 0.8498, 0.1698, 0.965], ["Tm", 0.9727, 0.1128, 0.8024], ["O", 0.4699, 0.7301, 0.8207], ["La", 0.4292, 0.3347, 0.9361], ["O", 0.1764, 0.3405, 0.9614], ["La", 0.7615, 0.9402, 0.8689], ["O", 0.4975, 0.0267, 0.6273], ["O", 0.7282, 0.0515, 0.9103], ["O", 0.3895, 0.3387, 0.842], ["O", 0.5241, 0.0322, 0.9637], ["La", 0.5086, 0.9071, 0.6639], ["La", 0.7602, 0.2664, 0.9343], ["La", 0.2523, 0.549, 0.8028], ["O", 0.4055, 0.2438, 0.7424], ["O", 0.6573, 0.3318, 0.6295], ["O", 0.485, 0.6883, 0.6852], ["O", 0.8498, 0.6812, 0.6304], ["La", 0.3008, 0.7998, 0.867], ["La", 0.1023, 0.6331, 0.7347], ["O", 0.2362, 0.522, 0.7232], ["O", 0.3784, 0.0218, 0.8187], ["O", 0.2994, 0.1527, 0.6279], ["O", 0.9131, 0.8751, 0.7872], ["La", 0.3754, 0.0102, 0.7298], ["O", 0.0011, 0.147, 0.8556], ["La", 0.0146, 0.1201, 0.6585], ["La", 0.1644, 0.9317, 0.929], ["O", 0.3135, 0.1363, 0.9644], ["La", 0.6543, 0.4405, 0.7364], ["O", 0.1604, 0.3344, 0.6297], ["O", 0.2275, 0.5409, 0.8562], ["O", 0.1703, 0.8031, 0.965], ["O", 0.6768, 0.9305, 0.7508], ["La", 0.2003, 0.1125, 0.8578], ["La", 0.6769, 0.7126, 0.7999], ["O", 0.3997, 0.4991, 0.7712], ["O", 0.4999, 0.4937, 0.6321], ["La", 0.0005, 0.1454, 0.9288], ["La", 0.4835, 0.7014, 0.7356], ["O", 0.5061, 0.7648, 0.8918], ["O", 0.9889, 0.1509, 0.7549], ["O", 0.2932, 0.8444, 0.6923], ["O", 0.3757, 0.9443, 0.9056], ["O", 0.8409, 0.1727, 0.6305], ["O", 0.9673, 0.4704, 0.9648], ["La", 0.5456, 0.9665, 0.7963], ["La", 0.1528, 0.5665, 0.9348], ["O", 0.2245, 0.1784, 0.9063], ["O", 0.1806, 0.8501, 0.6269], ["O", 0.2443, 0.2853, 0.6859], ["O", 0.113, 0.8723, 0.7412], ["O", 0.6623, 0.8496, 0.9638], ["La", 0.0625, 0.7618, 0.6655], ["O", 0.8784, 0.4495, 0.8498]]}, "structure_after_r2scan": {"lattice_angstrom": [[9.228, 5.328, 0.0], [-9.228, 5.328, 0.0], [0.0, 0.0, 46.129]], "sites_fractional": [["Si", 0.9993, 0.503, 0.5949], ["Si", 0.1719, 0.8379, 0.5928], ["Si", 0.9986, 0.9993, 0.5846], ["Si", 0.1627, 0.3365, 0.5948], ["Si", 0.3328, 0.6704, 0.596], ["Si", 0.3244, 0.162, 0.5933], ["Si", 0.4967, 0.496, 0.5967], ["Si", 0.6643, 0.8321, 0.5962], ["Si", 0.4993, 0.0089, 0.5939], ["Si", 0.6664, 0.3343, 0.5943], ["Si", 0.8337, 0.6669, 0.5945], ["Si", 0.834, 0.1695, 0.595], ["C", 0.1668, 0.6679, 0.5807], ["C", 0.333, 0.003, 0.5789], ["C", 0.163, 0.1698, 0.5794], ["C", 0.333, 0.5017, 0.5822], ["C", 0.5003, 0.8374, 0.582], ["C", 0.496, 0.3311, 0.5814], ["C", 0.6645, 0.6656, 0.5821], ["C", 0.8305, 0.9992, 0.5811], ["C", 0.6691, 0.1695, 0.5803], ["C", 0.8326, 0.5016, 0.5805], ["C", 0.0003, 0.833, 0.5797], ["C", 0.9984, 0.3355, 0.5807], ["Si", 0.1672, 0.6665, 0.5399], ["Si", 0.3341, 0.0006, 0.539], ["Si", 0.1668, 0.1682, 0.5383], ["Si", 0.3334, 0.5008, 0.5405], ["Si", 0.4996, 0.8334, 0.5405], ["Si", 0.4996, 0.3329, 0.5401], ["Si", 0.6651, 0.6654, 0.5405], ["Si", 0.8317, 0.9997, 0.5388], ["Si", 0.6675, 0.1677, 0.5397], ["Si", 0.8328, 0.4998, 0.5398], ["Si", 0.9999, 0.8321, 0.5384], ["Si", 0.9995, 0.3344, 0.5399], ["C", 0.1667, 0.5, 0.526], ["C", 0.3333, 0.8333, 0.526], ["C", 0.1667, 1.0, 0.526], ["C", 0.3333, 0.3333, 0.526], ["C", 0.5, 0.6667, 0.526], ["C", 0.5, 0.1667, 0.526], ["C", 0.6667, 0.5, 0.526], ["C", 0.8333, 0.8333, 0.526], ["C", 0.6667, 1.0, 0.526], ["C", 0.8333, 0.3333, 0.526], ["C", 0.0, 0.6667, 0.526], ["C", 0.0, 0.1667, 0.526], ["Si", 0.1667, 0.5, 0.4849], ["Si", 0.3333, 0.8333, 0.4849], ["Si", 0.1667, 1.0, 0.4849], ["Si", 0.3333, 0.3333, 0.4849], ["Si", 0.5, 0.6667, 0.4849], ["Si", 0.5, 0.1667, 0.4849], ["Si", 0.6667, 0.5, 0.4849], ["Si", 0.8333, 0.8333, 0.4849], ["Si", 0.6667, 1.0, 0.4849], ["Si", 0.8333, 0.3333, 0.4849], ["Si", 0.0, 0.6667, 0.4849], ["Si", 0.0, 0.1667, 0.4849], ["C", 0.1667, 0.6667, 0.4712], ["C", 0.3333, 0.0, 0.4712], ["C", 0.1667, 0.1667, 0.4712], ["C", 0.3333, 0.5, 0.4712], ["C", 0.5, 0.8333, 0.4712], ["C", 0.5, 0.3333, 0.4712], ["C", 0.6667, 0.6667, 0.4712], ["C", 0.8333, 0.0, 0.4712], ["C", 0.6667, 0.1667, 0.4712], ["C", 0.8333, 0.5, 0.4712], ["C", 0.0, 0.8333, 0.4712], ["C", 0.0, 0.3333, 0.4712], ["Si", 0.1667, 0.6667, 0.4303], ["Si", 0.3333, 0.0, 0.4303], ["Si", 0.1667, 0.1667, 0.4303], ["Si", 0.3333, 0.5, 0.4303], ["Si", 0.5, 0.8333, 0.4303], ["Si", 0.5, 0.3333, 0.4303], ["Si", 0.6667, 0.6667, 0.4303], ["Si", 0.8333, 0.0, 0.4303], ["Si", 0.6667, 0.1667, 0.4303], ["Si", 0.8333, 0.5, 0.4303], ["Si", 0.0, 0.8333, 0.4303], ["Si", 0.0, 0.3333, 0.4303], ["C", 1.0, 0.5, 0.4168], ["C", 0.1667, 0.8333, 0.4168], ["C", 0.0, 0.0, 0.4168], ["C", 0.1667, 0.3333, 0.4168], ["C", 0.3333, 0.6667, 0.4168], ["C", 0.3333, 0.1667, 0.4168], ["C", 0.5, 0.5, 0.4168], ["C", 0.6667, 0.8333, 0.4168], ["C", 0.5, 1.0, 0.4168], ["C", 0.6667, 0.3333, 0.4168], ["C", 0.8333, 0.6667, 0.4168], ["C", 0.8333, 0.1667, 0.4168], ["Si", 1.0, 0.5, 0.3757], ["Si", 0.1667, 0.8333, 0.3757], ["Si", 0.0, 0.0, 0.3757], ["Si", 0.1667, 0.3333, 0.3757], ["Si", 0.3333, 0.6667, 0.3757], ["Si", 0.3333, 0.1667, 0.3757], ["Si", 0.5, 0.5, 0.3757], ["Si", 0.6667, 0.8333, 0.3757], ["Si", 0.5, 1.0, 0.3757], ["Si", 0.6667, 0.3333, 0.3757], ["Si", 0.8333, 0.6667, 0.3757], ["Si", 0.8333, 0.1667, 0.3757], ["C", 0.1667, 0.6667, 0.3621], ["C", 0.3333, 0.0, 0.3621], ["C", 0.1667, 0.1667, 0.3621], ["C", 0.3333, 0.5, 0.3621], ["C", 0.5, 0.8333, 0.3621], ["C", 0.5, 0.3333, 0.3621], ["C", 0.6667, 0.6667, 0.3621], ["C", 0.8333, 0.0, 0.3621], ["C", 0.6667, 0.1667, 0.3621], ["C", 0.8333, 0.5, 0.3621], ["C", 0.0, 0.8333, 0.3621], ["C", 0.0, 0.3333, 0.3621], ["H", 0.1667, 0.6667, 0.3389], ["H", 0.3333, 0.0, 0.3389], ["H", 0.1667, 0.1667, 0.3389], ["H", 0.3333, 0.5, 0.3389], ["H", 0.5, 0.8333, 0.3389], ["H", 0.5, 0.3333, 0.3389], ["H", 0.6667, 0.6667, 0.3389], ["H", 0.8333, 0.0, 0.3389], ["H", 0.6667, 0.1667, 0.3389], ["H", 0.8333, 0.5, 0.3389], ["H", 0.0, 0.8333, 0.3389], ["H", 0.0, 0.3333, 0.3389], ["Si", 0.9916, 0.4908, 0.0007], ["Si", 0.1684, 0.825, 0.0009], ["Si", 0.9998, 0.9936, 0.9997], ["Si", 0.1688, 0.3329, 0.9983], ["Si", 0.339, 0.6702, 0.9992], ["Si", 0.3267, 0.1557, 0.0003], ["Si", 0.5021, 0.5034, 1.0], ["Si", 0.6661, 0.8355, 0.9999], ["Si", 0.5053, 0.0054, 0.9992], ["Si", 0.6621, 0.3337, 1.0], ["Si", 0.8395, 0.6653, 0.0006], ["Si", 0.8375, 0.165, 0.001], ["C", 0.1653, 0.6579, 0.0134], ["C", 0.3346, 0.9955, 0.0138], ["C", 0.1646, 0.1643, 0.0129], ["C", 0.3347, 0.5008, 0.0127], ["C", 0.5014, 0.8364, 0.0135], ["C", 0.4945, 0.3303, 0.0129], ["C", 0.6704, 0.6686, 0.013], ["C", 0.8345, 0.9973, 0.0136], ["C", 0.6706, 0.1699, 0.0133], ["C", 0.8299, 0.4965, 0.0143], ["C", 0.0041, 0.8315, 0.0141], ["C", 0.0028, 0.3311, 0.0138], ["Si", 0.1664, 0.6645, 0.0544], ["Si", 0.3337, 0.9991, 0.0545], ["Si", 0.166, 0.1664, 0.0541], ["Si", 0.333, 0.4999, 0.054], ["Si", 0.5, 0.834, 0.0544], ["Si", 0.4986, 0.3327, 0.0542], ["Si", 0.6674, 0.6672, 0.0543], ["Si", 0.8335, 0.9993, 0.0545], ["Si", 0.6674, 0.1674, 0.0543], ["Si", 0.8325, 0.4991, 0.0548], ["Si", 0.0008, 0.8333, 0.0547], ["Si", 0.001, 0.333, 0.0545], ["C", 0.1667, 0.5, 0.0681], ["C", 0.3333, 0.8333, 0.0681], ["C", 0.1667, 1.0, 0.0681], ["C", 0.3333, 0.3333, 0.0681], ["C", 0.5, 0.6667, 0.0681], ["C", 0.5, 0.1667, 0.0681], ["C", 0.6667, 0.5, 0.0681], ["C", 0.8333, 0.8333, 0.0681], ["C", 0.6667, 1.0, 0.0681], ["C", 0.8333, 0.3333, 0.0681], ["C", 0.0, 0.6667, 0.0681], ["C", 0.0, 0.1667, 0.0681], ["Si", 0.1667, 0.5, 0.1092], ["Si", 0.3333, 0.8333, 0.1092], ["Si", 0.1667, 1.0, 0.1092], ["Si", 0.3333, 0.3333, 0.1092], ["Si", 0.5, 0.6667, 0.1092], ["Si", 0.5, 0.1667, 0.1092], ["Si", 0.6667, 0.5, 0.1092], ["Si", 0.8333, 0.8333, 0.1092], ["Si", 0.6667, 1.0, 0.1092], ["Si", 0.8333, 0.3333, 0.1092], ["Si", 0.0, 0.6667, 0.1092], ["Si", 0.0, 0.1667, 0.1092], ["C", 0.1667, 0.6667, 0.1228], ["C", 0.3333, 0.0, 0.1228], ["C", 0.1667, 0.1667, 0.1228], ["C", 0.3333, 0.5, 0.1228], ["C", 0.5, 0.8333, 0.1228], ["C", 0.5, 0.3333, 0.1228], ["C", 0.6667, 0.6667, 0.1228], ["C", 0.8333, 0.0, 0.1228], ["C", 0.6667, 0.1667, 0.1228], ["C", 0.8333, 0.5, 0.1228], ["C", 0.0, 0.8333, 0.1228], ["C", 0.0, 0.3333, 0.1228], ["Si", 0.1667, 0.6667, 0.1638], ["Si", 0.3333, 0.0, 0.1638], ["Si", 0.1667, 0.1667, 0.1638], ["Si", 0.3333, 0.5, 0.1638], ["Si", 0.5, 0.8333, 0.1638], ["Si", 0.5, 0.3333, 0.1638], ["Si", 0.6667, 0.6667, 0.1638], ["Si", 0.8333, 0.0, 0.1638], ["Si", 0.6667, 0.1667, 0.1638], ["Si", 0.8333, 0.5, 0.1638], ["Si", 0.0, 0.8333, 0.1638], ["Si", 0.0, 0.3333, 0.1638], ["C", 1.0, 0.5, 0.1773], ["C", 0.1667, 0.8333, 0.1773], ["C", 0.0, 0.0, 0.1773], ["C", 0.1667, 0.3333, 0.1773], ["C", 0.3333, 0.6667, 0.1773], ["C", 0.3333, 0.1667, 0.1773], ["C", 0.5, 0.5, 0.1773], ["C", 0.6667, 0.8333, 0.1773], ["C", 0.5, 1.0, 0.1773], ["C", 0.6667, 0.3333, 0.1773], ["C", 0.8333, 0.6667, 0.1773], ["C", 0.8333, 0.1667, 0.1773], ["Si", 1.0, 0.5, 0.2183], ["Si", 0.1667, 0.8333, 0.2183], ["Si", 0.0, 0.0, 0.2183], ["Si", 0.1667, 0.3333, 0.2183], ["Si", 0.3333, 0.6667, 0.2183], ["Si", 0.3333, 0.1667, 0.2183], ["Si", 0.5, 0.5, 0.2183], ["Si", 0.6667, 0.8333, 0.2183], ["Si", 0.5, 1.0, 0.2183], ["Si", 0.6667, 0.3333, 0.2183], ["Si", 0.8333, 0.6667, 0.2183], ["Si", 0.8333, 0.1667, 0.2183], ["C", 0.1667, 0.6667, 0.232], ["C", 0.3333, 0.0, 0.232], ["C", 0.1667, 0.1667, 0.232], ["C", 0.3333, 0.5, 0.232], ["C", 0.5, 0.8333, 0.232], ["C", 0.5, 0.3333, 0.232], ["C", 0.6667, 0.6667, 0.232], ["C", 0.8333, 0.0, 0.232], ["C", 0.6667, 0.1667, 0.232], ["C", 0.8333, 0.5, 0.232], ["C", 0.0, 0.8333, 0.232], ["C", 0.0, 0.3333, 0.232], ["H", 0.1667, 0.6667, 0.2552], ["H", 0.3333, 0.0, 0.2552], ["H", 0.1667, 0.1667, 0.2552], ["H", 0.3333, 0.5, 0.2552], ["H", 0.5, 0.8333, 0.2552], ["H", 0.5, 0.3333, 0.2552], ["H", 0.6667, 0.6667, 0.2552], ["H", 0.8333, 0.0, 0.2552], ["H", 0.6667, 0.1667, 0.2552], ["H", 0.8333, 0.5, 0.2552], ["H", 0.0, 0.8333, 0.2552], ["H", 0.0, 0.3333, 0.2552], ["La", 0.8893, 0.6361, 0.8727], ["La", 0.8328, 0.3292, 0.6639], ["O", 0.6719, 0.4595, 0.7916], ["O", 0.6984, 0.6497, 0.7388], ["O", 0.6717, 0.8375, 0.6317], ["La", 0.9072, 0.8766, 0.7361], ["O", 0.7518, 0.9797, 0.8203], ["O", 0.9875, 0.3354, 0.9076], ["O", 0.5907, 0.1088, 0.6983], ["Tm", 0.5147, 0.8757, 0.9332], ["La", 0.4745, 0.5389, 0.8665], ["La", 0.221, 0.278, 0.7355], ["O", 0.5104, 0.5165, 0.9643], ["O", 0.0199, 0.3113, 0.811], ["O", 0.9153, 0.8607, 0.9002], ["La", 0.6874, 0.662, 0.6647], ["O", 0.9298, 0.8652, 0.6834], ["La", 0.2446, 0.4971, 0.6687], ["O", 0.1773, 0.0983, 0.8057], ["O", 0.6295, 0.1657, 0.7724], ["O", 0.8544, 0.6643, 0.9655], ["O", 0.3354, 0.6778, 0.6316], ["O", 0.0742, 0.5972, 0.7893], ["La", 0.4603, 0.2574, 0.6605], ["O", 0.6188, 0.5042, 0.9025], ["La", 0.7247, 0.7059, 0.9364], ["O", 0.0947, 0.6792, 0.9006], ["O", 0.0992, 0.8227, 0.8483], ["O", 0.3549, 0.7842, 0.7602], ["O", 0.9994, 0.5057, 0.6302], ["O", 0.646, 0.3349, 0.9642], ["La", 0.4342, 0.2403, 0.799], ["O", 0.9963, 0.9797, 0.964], ["La", 0.8485, 0.389, 0.799], ["O", 0.9302, 0.1879, 0.6902], ["La", 0.1313, 0.8478, 0.7974], ["O", 0.6668, 0.4436, 0.6864], ["O", 0.0357, 0.5247, 0.6868], ["O", 0.7166, 0.6866, 0.8484], ["Tm", 0.0151, 0.3426, 0.8607], ["O", 0.866, 0.4047, 0.7437], ["La", 0.7896, 0.1497, 0.7334], ["O", 0.3545, 0.6862, 0.9633], ["O", 0.849, 0.1639, 0.9654], ["Tm", 0.9699, 0.0872, 0.803], ["O", 0.4722, 0.6996, 0.8194], ["La", 0.4356, 0.3217, 0.9361], ["O", 0.1712, 0.3359, 0.962], ["La", 0.7619, 0.9206, 0.8696], ["O", 0.4959, 0.0325, 0.6287], ["O", 0.7243, 0.0304, 0.9106], ["O", 0.3931, 0.3148, 0.8432], ["O", 0.5237, 0.0258, 0.9638], ["La", 0.5054, 0.8916, 0.6625], ["La", 0.7557, 0.2518, 0.9343], ["La", 0.2498, 0.5248, 0.8021], ["O", 0.3993, 0.2104, 0.743], ["O", 0.6672, 0.3341, 0.6296], ["O", 0.493, 0.6781, 0.6862], ["O", 0.8531, 0.681, 0.6295], ["La", 0.2946, 0.7784, 0.8682], ["La", 0.1013, 0.6088, 0.7348], ["O", 0.2381, 0.4975, 0.7234], ["O", 0.3774, 0.9943, 0.817], ["O", 0.2877, 0.1494, 0.6277], ["O", 0.9113, 0.8533, 0.7884], ["La", 0.3767, 0.9834, 0.73], ["O", 0.9992, 0.1247, 0.857], ["La", 0.0226, 0.1025, 0.6578], ["La", 0.1581, 0.9168, 0.9296], ["O", 0.3108, 0.1313, 0.965], ["La", 0.6501, 0.4086, 0.7368], ["O", 0.153, 0.3261, 0.63], ["O", 0.2274, 0.5193, 0.8563], ["O", 0.1716, 0.8019, 0.966], ["O", 0.6735, 0.9086, 0.7503], ["La", 0.1985, 0.0914, 0.8593], ["La", 0.6763, 0.6789, 0.7988], ["O", 0.3909, 0.4611, 0.7718], ["O", 0.4964, 0.4855, 0.6326], ["La", 0.0013, 0.1361, 0.9297], ["La", 0.4838, 0.6748, 0.7363], ["O", 0.493, 0.7367, 0.894], ["O", 0.9877, 0.1252, 0.7552], ["O", 0.2919, 0.8242, 0.6918], ["O", 0.3711, 0.9315, 0.9053], ["O", 0.8412, 0.1621, 0.6303], ["O", 0.9652, 0.4661, 0.9653], ["La", 0.5457, 0.9398, 0.7959], ["La", 0.1495, 0.5492, 0.936], ["O", 0.2256, 0.1677, 0.9071], ["O", 0.1792, 0.8527, 0.6273], ["O", 0.2508, 0.263, 0.6852], ["O", 0.1135, 0.8478, 0.7424], ["O", 0.6588, 0.8413, 0.9642], ["La", 0.0586, 0.7314, 0.6638], ["O", 0.8772, 0.4287, 0.8497]]}, "definitions": "The barrier for holes is the channel's valence edge less the insulator's, and that for electrons is the insulator's conduction edge less the channel's. By our own rule, the glass's valence edge passes over one filled level for every 20 anions, which in oxides usually puts it 0.2 to 0.7 eV under the highest, and with nitrogen can put it further. Its conduction edge passes over up to as many empty levels that are spread over fewer than ten atoms.", "notes_on_the_results": {"caveats": ["Half or more of this design's stacks partly crystallised, so its mean barriers aren't those of a wholly amorphous insulator."]}, "run_times": ["r²SCAN and HSE06 on the channel's crystal in our DFT code (8 atoms): 8 s on 16 vCPUs (Intel Xeon).", "melt, quench and vibrations of the glass with PET-MAD, 6 runs (95 atoms): 990 to 1,668 s each on 4 vCPUs (AMD EPYC, Intel Xeon).", "r²SCAN relaxation of the glass in our DFT code, 6 runs (95 atoms): 172 to 1,456 s each on 16 vCPUs (AMD EPYC, Intel Xeon).", "levels of the glass in our DFT code, once with HSE06 and twice with dielectric-dependent PBE0, 6 runs (95 atoms): 275 to 495 s each on 16 vCPUs (AMD EPYC, Intel Xeon).", "melt and quench of the insulator on the channel with PET-MAD, 10 runs (265 atoms): 951 to 2,254 s each on 16 vCPUs (AMD EPYC, Intel Xeon).", "r²SCAN relaxation of the stack in our DFT code, 10 runs (361 atoms): 263 to 1,034 s each on 16 vCPUs (AMD EPYC, Intel Xeon)."]}